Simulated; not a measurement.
{"property": "adsorption energy", "adsorbate": "SiH3(NSi2H6)", "adsorbate_name": "trisilylamine", "adsorbate_formula": "H9NSi3", "surface": "bare Cu(111)", "series": ["Adsorption of the monoaminosilanes on bare Cu(111), changing the amino group", "Adsorption of SiH3(NSi2H6) on the close-packed faces of bare metals, changing the metal", "Adsorption of SiH3(NSi2H6) on the metals, nitrides and oxides that meet in selective deposition, changing the surface"], "definition": "The energy of the slab with one adsorbate, less those of the relaxed clean slab and the free adsorbate, so that a negative one means binding. It has no zero-point, thermal or spin–orbit term.", "method": "Plane-wave PAW DFT, with a dipole correction and Gaussian smearing of 0.2 eV, extrapolated to none. r²SCAN+rVV10 relaxed the slabs at a cutoff of 570 eV with a shifted 2×2 mesh, and their energies are single points with a shifted 4×4 mesh. rev-vdW-DF2 and vdW-DF2 each relaxed the lowest structure and its references again, with no search of its own (so a looser form may be lower in it) and with the slab scaled to its own lattice, at 510 eV (570 for vdW-DF2). The free adsorbate is in a box, at Γ with 0.01 eV of smearing, relaxed from a conformer that the learned potential OrbMol chose. The DFT code's cutoffs are the middle of a smooth edge, and its single points have its search for lower electronic states. The slab's runs have no spin.", "slab": "The slab was cut from the bulk crystal, with 4 atomic layers. The lowest 2 are held at the bulk's places. Its cell has 64 Cu, and one adsorbate on one side, which is 1.14 per nm².", "search": "The learned potential PET-MAD with D3 and another learned potential proposed poses from 240 starts and 48 further moves. DFT took a few steps in 10 trials, and went on to relax 4. The search was for the whole molecule, and didn't look for its reactions, whose products may lie much lower. Starts were put in contact, so a barrier may lie between the gas and a structure here.", "known_errors": "Against 16 measured energies of NH₃ and small organic molecules on Cu, Ag, Au and Pt, r²SCAN+rVV10 failed our check. It missed them by 0.22 eV on average (31% of their mean), always binding too strongly, and changes between like cases by 0.22 eV (42%). The other methods' errors in the energies were 11% in rev-vdW-DF2, 34% in vdW-DF2 and 55% in RPBE (4 cases). None of those adsorbates had Si. Against the RPA on its own structures, on Cu, Ru, Mo and TiN, r²SCAN+rVV10 bound molecules more strongly by 0.42 eV on average (44%, in 38 cases), and atoms and radicals by 0.45 eV (12%, in 17). rev-vdW-DF2 did so by 21% and 13%. In 70 random cases, two searches that were at least as thorough as this one differed by over 0.05 eV in five (by up to 1.2 eV, or about 50%), and in a sixth only one of them found a minimum with the molecule whole. So a lower structure is missed in a few per cent or more. In 25 cases, 1.3 to 2 times the area moved the energy by 0.02 eV on average (1%), and 0.19 at most. On ten metallic faces two more held layers moved CO's and O's energies by 0.06 eV on average (2%), and by 0.13 at most.", "adsorption_energy_eV": {"r²SCAN+rVV10": -1.32, "rev-vdW-DF2": -0.73, "vdW-DF2": -0.47}, "agreement": "The 3 functionals agree on the sign. They span 0.85 eV, or 64% of r²SCAN+rVV10's value.", "log10_of_the_desorption_rate_per_s": {"about": "Only an estimate, which takes the binding energy for the barrier. Its prefactor of 1e16 per second is assumed, and could be off by two or three powers of ten. Each 0.1 eV of error in the energy is about another, and r²SCAN+rVV10 mostly binds too strongly, so the true rate is probably higher, and may lie outside the range. A reaction may come first.", "150 °C": {"r²SCAN+rVV10": 0, "range_over_the_functionals": [0, 10]}, "300 °C": {"r²SCAN+rVV10": 4, "range_over_the_functionals": [4, 12]}}, "in_r²SCAN+rVV10": {"geometry": {"about": "A bond here is a distance within 0.4 Å of the sum of two covalent radii, or 0.3 Å with H.", "binding": "2 of its Si are each bonded to 3 Cu of the surface; 4 of its H are each bonded to 1 Cu of the surface; its N is bonded to 1 Cu of the surface.", "bonds_to_the_surface": {"adsorbate Si (which had bonds to 3 H and 1 N) to surface Cu": {"ang": [2.36, 2.38, 2.38, 2.4, 2.73, 2.73], "bond_index_ICOBI": [0.22, 0.22, 0.21, 0.21, 0.07, 0.07]}, "adsorbate H (which had bonds to 1 Si) to surface Cu": {"ang": [1.62, 1.63, 1.64, 1.65], "bond_index_ICOBI": [0.11, 0.11, 0.11, 0.1]}, "adsorbate N (which had bonds to 3 Si) to surface Cu": {"ang": [2.34], "bond_index_ICOBI": [0.08]}}, "height_of_its_lowest_Si_over_the_outermost_Cu_ang": 2.01, "its_most_changed_bonds_free_and_adsorbed_ang": {"Si–H": [[1.485, 1.652], [1.484, 1.64], [1.484, 1.636], [1.484, 1.613]], "Si–N": [[1.733, 1.772], [1.733, 1.765], [1.733, 1.76]]}, "angles_free_and_adsorbed_deg": {"at its bonded N": [[120.0, 120.0, 120.0], [118.1, 118.2, 123.3]]}, "largest_move_in_the_slab_but_for_H_ang": {"Cu": 0.09}, "shortest_distance_to_its_periodic_images_ang": 4.98}, "parts_of_the_energy_eV": {"straining_the_slab": 0.12, "straining_the_adsorbate": 2.06, "between_its_periodic_images_without_the_slab": -0.01, "joining_the_two_in_those_shapes": -3.49}, "rVV10's_term_within_the_whole_eV": -0.69, "bader_charges_e": {"net_on_the_adsorbate's_atoms": -0.18, "at_its_closest_bonds_before_and_after": {"adsorbate H (which had bonds to 1 Si)": [-0.7, -0.57], "adsorbate Si (which had bonds to 3 H and 1 N)": [2.91, 2.49], "adsorbate N (which had bonds to 3 Si)": [-2.41, -2.34], "surface Cu": [-0.03, 0.0]}}, "dipole_of_the_free_adsorbate_debye": 0.01, "work_function_clean_and_covered_eV": [4.93, 4.18], "d_band_centre_of_the_clean_site_from_the_fermi_level_eV": {"Cu": -2.6}, "structure": {"about": "In Å, from the slab's nearest atom, with z along the outward normal.", "cell_ang": [[10.07, 0.0, 0.0], [-5.035, 8.721, 0.0], [0.0, 0.0, 27.0]], "adsorbate": ["Si 1.01 -0.94 1.97", "H 1.37 -2.47 1.60", "H 0.03 0.32 1.59", "H 0.31 -1.25 3.24", "Si 2.59 1.37 3.11", "N 2.57 -0.18 2.27", "Si 4.12 -0.97 1.93", "H 2.71 1.14 4.58", "H 3.76 2.16 2.64", "H 1.32 2.08 2.82", "H 3.67 -2.50 1.57", "H 5.09 0.32 1.59", "H 4.82 -1.32 3.19"], "nearest_atoms_of_the_slab": ["Cu 0.00 0.00 0.00", "Cu 5.09 -0.01 -0.01", "Cu 3.85 -2.25 -0.03", "Cu 1.24 -2.24 -0.02", "Cu 2.55 0.03 -0.07", "Cu 3.80 2.21 -0.10", "Cu 2.54 -4.40 -0.10", "Cu 6.33 2.17 -0.10", "Cu -1.24 2.18 -0.10", "Cu 1.29 2.21 -0.11", "Cu 5.08 -4.40 -0.10", "Cu 0.01 -4.40 -0.10", "Cu 7.58 -0.02 -0.11", "Cu -1.27 -2.22 -0.10", "Cu 6.36 -2.22 -0.10", "Cu 2.55 4.35 -0.08", "Cu 3.82 -3.65 -2.11", "Cu 1.31 -3.65 -2.10"]}}, "as_the_other_functionals_relaxed_it": {"rev-vdW-DF2": {"lattice_longer_by_percent": 1.3, "bond_from_its_Si_to_Cu_ang": 2.4}, "vdW-DF2": {"lattice_longer_by_percent": 5.4, "binding": "No atom of it is within bonding distance of the surface, and it has no ordinary hydrogen bond.", "distance_from_its_H_to_Cu_ang": 2.79}}, "orbital_levels_from_the_vacuum_eV": {"about": "An empty level within 1.2 eV of the vacuum is left out.", "r²SCAN+rVV10": {"free_adsorbate": {"highest_filled": -6.68}}}, "runs_below": "They are those on the slab with its adsorbate, and any that ran out of memory. The references' had like inputs, and are left out with their warnings. The first steps were stopped after six on purpose, which the DFT code can call a failure.", "run_times": ["relaxations with a learned potential, and not DFT (77 atoms): 36 s on one shared H100.", "search for poses with the learned potential PET-MAD-S 1.6.0 and D3 (77 atoms): 1,559 s on 16 vCPUs (AMD EPYC).", "r²SCAN+rVV10 first steps from several poses in the DFT code, 3 runs (77 atoms): 388 to 890 s each on 8 vCPUs (AMD EPYC).", "r²SCAN+rVV10 relaxation, 4 runs (77 atoms): 217 to 371 s each on 8 vCPUs (AMD EPYC).", "r²SCAN+rVV10 single point (77 atoms): 596 s on 16 vCPUs (AMD EPYC).", "rev-vdW-DF2 relaxation (77 atoms): 166 s on 8 vCPUs (AMD EPYC).", "rev-vdW-DF2 single point (77 atoms): 64 s on 16 vCPUs (AMD EPYC).", "vdW-DF2 relaxation (77 atoms): 678 s on 8 vCPUs (AMD EPYC).", "vdW-DF2 single point (77 atoms): 101 s on 16 vCPUs (AMD EPYC)."]}